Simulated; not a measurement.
{"formula": "Ga2AsP", "space_group": "R3m", "property": "point defect", "of": {"defect": "Cr on Ga's site", "site": ["Ga", "3a", 0, 0, 0]}, "method": {"name": "r²SCAN supercell at one k-point, searched from several starting structures in PBEsol, corrected for its size, and set against HSE06's band edges", "program": "VASP 6.6.1, with our DFT code for the band edges and the permittivity, and pydefect 0.10.1 for the correction", "known_error": "Twenty-nine levels of Ti to Cu, nearly all in tetrahedral semiconductors, were 0.2 eV from measured ones on average, but both in gaps of over 3.5 eV were 0.8 too high; formation energies were 0.5 eV off for Schottky and Frenkel pairs, nearly all in halides, and a like calculation of neutral oxygen vacancies was 0.8 eV off."}, "notes": ["The remaining notes are on the crystal's structure and ground state.", "The gap in r²SCAN is typically 20 to 30% too narrow, by our tests."], "caution": "Some of these results are doubtful; see the notes after them.", "structure": {"cell": {"a": 3.93, "c": 19.261}, "sites": [["Ga", "3a", 0, 0, 0], ["Ga", "3a", 0, 0, 0.4952], ["As", "3a", 0, 0, 0.6224], ["P", "3a", 0, 0, 0.1226]], "relaxed_in": "r²SCAN", "starting_structure": "a calculated one from the Materials Project"}, "values": {"host_band_gap_eV": 1.85, "stable_charges": [1, 0, -1, -2], "transition_levels": [{"charges": "+1/0", "above_valence_band_eV": 0.32, "below_conduction_band_eV": 1.53}, {"charges": "0/-1", "above_valence_band_eV": 0.99, "below_conduction_band_eV": 0.87}, {"charges": "-1/-2", "above_valence_band_eV": 1.69, "below_conduction_band_eV": 0.17}], "formation_energy_with_fermi_level_at_valence_band_top_eV": {"+1": 1.29, "0": 1.61, "-1": 2.6, "-2": 4.29}, "formation_energy_with_fermi_level_in_mid_gap_eV": 1.61, "growth_for_these_energies": {"favours_the_defect": "most", "chemical_potentials_from_elements_at_0_K_eV": {"Cr": -0.18, "Ga": -0.09}, "in_equilibrium_with": ["the phases into which the crystal would decompose, in its place", "solid GaAs from the Materials Project", "solid CrP from the Materials Project"]}, "unpaired_electrons": {"+1": 2, "0": 3, "-1": 4, "-2": 5}, "capture_of_a_carrier": {"charge_before": -1, "captures": "hole", "zero_phonon_line_eV": 0.99, "relaxation_energy_eV": 0.13, "mean_phonon_energy_meV": 24, "huang_rhys_factor": 5.3, "classical_barrier_to_nonradiative_capture_eV": 1.44, "emission_peak_if_radiative_eV": 0.86, "emission_width_at_300_K_eV": 0.2}}, "ground_state": {"method": "r²SCAN", "program": "our DFT code", "energy_above_hull_meV_per_atom": 10, "magnetic_order": "none"}, "notes_on_the_results": {"notes": ["Charges from +3 to −3 were calculated, in a supercell of 48 atoms whose images lie 10.4 Å apart. There, at one mean-value k-point, away from Γ, VASP relaxed 35 defect structures with PBEsol, and then, with r²SCAN, the best at each charge that the defect held. A relaxation stops, often at its first step in the second functional, once it is predicted to gain under 4 meV more in the first or 8 meV in the second, and that gain is counted. One that runs out of steps may have up to 50 meV left. The size correction (after Kumagai and Oba) uses a static permittivity of 12.3 to 12.4 by axis. Of two sites it is on the one that is lowest at a charge of +3, by 0.33 eV in PBEsol. Its other charges were started only there, and on another site its levels may differ.", "Aligned by the mean electrostatic potential, HSE06's valence-band top lies 0.20 eV below r²SCAN's, and its conduction-band bottom 0.21 eV above r²SCAN's, whose gap is 1.45 eV with the supercell's settings. Unless it is said below, a deep level stays put while those edges move, so its depth changes by that edge's shift.", "At a charge of +1, with two unpaired electrons and 80% of the atoms' spin on one Cr, it has 1 P at 2.31 Å and 3 As at 2.40 Å, where Ga had 1 P at 2.36 Å and 3 As at 2.42 Å. At a charge of 0, with three unpaired electrons and 85% of the atoms' spin on one Cr, it has 1 P at 2.34 Å and 3 As at 2.42 Å, where Ga had 1 P at 2.36 Å and 3 As at 2.42 Å. At a charge of −1, with four unpaired electrons and 88% of the atoms' spin on one Cr, it has 1 P at 2.36 Å and 3 As at 2.45 Å, where Ga had 1 P at 2.36 Å and 3 As at 2.42 Å. At a charge of −2, with five unpaired electrons and 87% of the atoms' spin on one Cr, it has 1 P at 2.34 Å and 3 As at 2.46 Å, where Ga had 1 P at 2.36 Å and 3 As at 2.42 Å.", "These energies put the crystal 10 meV per atom above its competing phases of other formulas, which is within the functional's error, so it is taken as level with them, which narrows the chemical potentials' range or fixes them.", "At a charge of −1 the defect can capture a hole from the valence-band top, which frees 0.99 eV. The atoms then move, by 2.2 amu^½ Å in mass-weighted distance, and give 0.13 eV to phonons, so the emission peaks at 0.86 eV. Of that relaxation, 0.03 eV is the correction for the cell's size, mostly for the ions' polarisation beyond it. The motion and its forces are only those within the cell. By the forces that set off that motion, the phonons' mean energy is 24 meV, and so the Huang–Rhys factor is 5.3. That makes the band 0.13 eV wide at half its height in the cold, and 0.20 eV at 300 K. The two states' parabolas cross 1.4 eV up, which is the classical barrier to capture without light. Any error in HSE06's gap passes into these energies. Stiff modes rule the phonons' mean energy, so the Huang–Rhys factor is a lower bound. This isn't the light of a transition within Cr's own d or f shells, which wasn't calculated. In our tests in GaN, this method's emission peaks were 0.15 to 0.9 eV too low.", "Where Cr has a partly filled d or f shell, its levels are less sure, since r²SCAN misplaces such a shell. That near the conduction-band bottom, and at so high a charge, (−1/−2) may not lie in the gap at all, given the error of the correction for the cell's size.", "With the Fermi level at the valence-band top, the formation energy is 3.30 eV at a charge of +3 and 8.52 eV at −3. By these runs those charges are never stable, and in a larger cell the defect may not keep them.", "The level (−1/−2) lies inside r²SCAN's own conduction band, and would leave the gap if it moved with that edge to HSE06's. Only the nearest neighbours are listed, so longer bonds may be left out.", "The remaining notes are on the crystal's structure and ground state.", "Another structure of this formula, one from Alexandria in space group I-42d, lies 6 meV per atom below the crystal."]}, "run_times": {"this_property": ["Our DFT code, r²SCAN single point (4 atoms, 108 k-points): 2 s on 4 vCPUs (AMD EPYC 9R45).", "Our DFT code, HSE06 single point with band energies (4 atoms, 196 k-points, bands at 1 k-point): 16 s on 16 vCPUs (AMD EPYC).", "Our DFT code, r²SCAN single point with band energies (4 atoms, 256 k-points, bands at 4 k-points): 5 s on 4 vCPUs (Intel Xeon 6975P-C).", "Our DFT code, r²SCAN DFPT Γ-point phonons, permittivity and Born charges with their ground state (4 atoms, 256 k-points, 864-point k-mesh for the density and further k-points of its own for the field's response): 1.8 min on 4 vCPUs (AMD EPYC).", "pydefect, finite-size charge corrections, 38 runs: 1 to 4 s each on 4 vCPUs, summing to 72 s.", "Its runs, timed or not, include those on the perfect crystal, and any on an element, but not those behind its hull of competing phases."]}}